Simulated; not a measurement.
{"fragment": "H", "formula": "H", "covered_by": "PF3*, 4 in the cell, or 3.6 a nm²", "face": "Mo(110)", "about": "Part of a network of reactions for the thermal atomic layer deposition of Mo on itself. The slab was cut from the crystal at rev-vdW-DF2's lattice (a = 3.149 Å), and is 6.7 Å thick, with its lowest 50% of atoms held. In rev-vdW-DF2's tests of this slab with Cl, CO and an adatom, a finer k-mesh than the energies' moved an energy of adsorption by up to 0.03 eV (1.5%), a wider cell (where the site was the same) by 0.02 eV (0.8%), and more held layers by 0.02 eV (0.9%), where the percentages are of those energies' mean size. ", "method": "Plane-wave PAW DFT in our DFT code. rev-vdW-DF2 made the structures and vibrations, from starts that learned potentials proposed, and r²SCAN+rVV10, optB88-vdW and RPBE are single points on those structures. optB88-vdW is close kin to rev-vdW-DF2, so their agreement shows little. RPBE has no dispersion, so it binds large fragments too weakly, to the slab and to each other. A star marks what is adsorbed. Energies are electronic, with no zero-point energy unless they say so. PET-MAD ran with D3 dispersion. The slab is Mo64, with its lowest 32 atoms held, in a cell of 1.12 nm² by 22.5 Å, with a dipole correction. Its k-mesh is 2×2 shifted for structures and 3×3 for energies, which are extrapolated from a Gaussian smearing of 0.2 eV. Each energy had a search for lower electronic states. rev-vdW-DF2's also tested for a magnet, and the other methods have spin only where it found one. In a bond or a structure the slab's atoms are marked (s) and the layer's (l), and z is from the slab's highest atom under the layer alone. Atoms count as bonded within 1.22 times the sum of their covalent radii plus 0.1 Å, and hollows of different stacking aren't told apart. Wavenumbers are with the slab held still, so by the reduced mass the stretch of a bond to one of its atoms is too low, by up to about half where that atom is much the lighter. The layer is held still too, so the stretch of a heavy atom's bond to one of its light atoms can be several times too low. The layer's copies are spectators, and whatever the equation names is added to them. Every structure has that same count, which stay whole on the slab but are arranged anew, and its energy is taken against the layer alone, as its own search arranged it, which needn't be the lowest way. What is added can squeeze the spectators into the rest of a small cell, which can cost more than on a wide face at this coverage. Only a metal atom that is added, bare or in a complex, may bond to spectators, and not if one of its ligands is their like. Any other bond to one counts as another species, and so as another step. Whether such a layer would form, or last at a process's temperature, isn't tested here.", "the_layer_alone_in_rev-vdW-DF2": {"copies_by_their_bonds": {"P to 2 Mo": 4}}, "known_errors": ["Against 9 binding energies of H, O and small molecules on Ru, Rh and Ir, derived from measurements, the mean absolute error was 0.33 eV (29% of the mean size) in rev-vdW-DF2, 0.49 (43%) in r²SCAN+rVV10, 0.33 (29%) in optB88-vdW and 0.29 (25%) in RPBE. In rev-vdW-DF2, all of them were too strong. RPBE's error is mostly that of NH₃ and two alkanes, which it binds too weakly or not at all. In rev-vdW-DF2, 7 differences between them of over 0.2 eV (0.61 on average) were 25% off, and 100% had the right sign. So rev-vdW-DF2 missed our pass mark (0.2 eV and 25%, with differences under 50% off and 85% right in sign). Trends between faces are barely tested. No measured case had a halogen, a precursor or a large ligand, or was on Mo or a compound.", "That check is of clean faces. Among spectators only two values were checked, water's binding among O on Ru and CO's barrier to burning among O on Rh (with 0.44 of a layer, against the measured 0.5), and the mean absolute error was 0.18 eV (20% of the mean size) in rev-vdW-DF2, 0.33 (37%) in r²SCAN+rVV10, 0.18 (21%) in optB88-vdW and 0.27 (30%) in RPBE. These are too few for a pass.", "A lower arrangement may exist. A fragment that is no step's reactant has seldom had such a start.", "Of 161 random states and tops on covered faces, a search twice as long from another seed found one lower by over 0.1 eV for 29 (18%), by 1.12 eV at most, and only a higher one for 25. It found one for 1 of the 2 that had none.", "In 14 random cases with no spin in the narrower cells, VASP's r²SCAN+rVV10 gave the saddles' heights over their two ends within 0.008 eV of this program's on average (1.0% of their mean size), and 0.04 eV at worst."], "search": "The learned potential PET-MAD relaxed 72 starts, and then 32 changes to the lowest. Another learned potential relaxed the lowest again. DFT relaxed 5 of the proposed structures.", "reaction": "0.5 H2(g) → H*", "its_energy_eV": {"covered": {"rev-vdW-DF2": -0.7, "r²SCAN+rVV10": -0.81, "optB88-vdW": -0.64, "RPBE": -0.56, "range": "0.25 eV, 37% of their mean size (0.17 eV without RPBE)", "signs": "agree"}, "clean": {"rev-vdW-DF2": -0.7, "r²SCAN+rVV10": -0.81, "optB88-vdW": -0.67, "RPBE": -0.58}}, "rise_from_the_clean_face_eV": {"rev-vdW-DF2": 0.0, "r²SCAN+rVV10": 0.0, "optB88-vdW": 0.03, "RPBE": 0.02, "range": "0.03 eV, of values near zero (0.03 eV without RPBE)", "signs": "too near zero to tell"}, "in_rev-vdW-DF2": {"bonded": "H to 3 Mo", "bonded_on_the_clean_face": "H to 3 Mo", "bonds_to_the_slab_Å": {"H1–Mo(s)": [1.94, 1.97, 2.04]}, "bader_charge_e": -0.43, "work_function_eV": {"the_layer_alone": 5.43, "with_it": 5.52}, "wavenumbers_cm-1": "800 924 1134", "to_the_nearest_spectators_Å": ["H1–P(l) 3.03", "H1–P(l) 4.12", "H1–F(l) 4.80"], "structure_Å": "H1 0.00 0.00 1.05; Mo(s) 1.45 0.92 0.08; Mo(s) -0.35 -1.69 -0.05; Mo(s) -1.31 0.89 -0.07; P(l) 2.37 1.57 2.11; P(l) -3.81 -1.16 2.13; F(l) 0.16 4.39 3.00"}, "run_times": ["a search for a fragment's layers with the learned potential PET-MAD (100 atoms): 1,724 s on 16 vCPUs (AMD EPYC).", "anneals by molecular dynamics, and relaxations with a learned potential, and not DFT (80 atoms): 136 s on one shared H100.", "relaxations with a learned potential, and not DFT, 2 runs (80 to 81 atoms): 2 to 3 s each on one shared H100.", "rev-vdW-DF2 relaxation of a slab in our DFT code, 9 runs (80 to 81 atoms): 126 to 374 s each on 16 vCPUs (AMD EPYC, Intel Xeon).", "rev-vdW-DF2 single point on a slab in our DFT code, with a search for lower electronic states, 3 runs (80 to 81 atoms): 33 to 295 s each on 16 vCPUs (AMD EPYC).", "a search for a fragment's poses with the learned potential PET-MAD (65 atoms): 28 s on 16 vCPUs (AMD EPYC).", "a search for a fragment's poses among spectators with the learned potential PET-MAD (81 atoms): 260 s on 16 vCPUs (AMD EPYC).", "r²SCAN+rVV10 single point on a slab in our DFT code, with a search for lower electronic states, 2 runs (80 to 81 atoms): 118 to 166 s each on 16 vCPUs (AMD EPYC).", "optB88-vdW single point on a slab in our DFT code, with a search for lower electronic states, 2 runs (80 to 81 atoms): 39 to 52 s each on 16 vCPUs (AMD EPYC).", "RPBE single point on a slab in our DFT code, with a search for lower electronic states, 2 runs (80 to 81 atoms): 34 to 52 s each on 16 vCPUs (AMD EPYC, Intel Xeon).", "rev-vdW-DF2 force constants of an adsorbate by finite differences in our DFT code (81 atoms): 196 s on 16 vCPUs (Intel Xeon)."]}